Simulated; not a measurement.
{"formula": "Zr4GeC2Sb", "space_group": "P-6m2", "property": "electric field gradients and quadrupole couplings", "method": {"name": "r²SCAN", "program": "dft", "known_error": "In our tests on 74 crystals, 83 quadrupole couplings of various elements lay typically 10% from the measured ones, and within 25% four times in five, though small ones can be far off."}, "notes": ["The gradients are for atoms at rest. Vzz is the tensor's principal value of largest size. A coupling is the size of eQVzz/h, for the isotope's tabulated quadrupole moment Q (Stone, IAEA, INDC(NDS)-0833, 2021). A site's number counts its element's sites in the structure's order.", "Spin–orbit coupling is left out, which can move the gradients at and beside Sb. In our tests it moved some heavy elements' by next to nothing, and Bi's in Bi₂Se₃ by over half.", "At Zr1, Zr2, Ge and C, a coarser mesh of k-points may change the gradient by up to a quarter, or by 0.04 × 10²¹ V/m² where it is small."], "values": {"sites": {"Zr1": {"Vzz_1e21_V_per_m2": 2.45, "asymmetry": 0.0, "isotope": "91Zr", "quadrupole_coupling_size_MHz": 10.4, "highest_NQR_line_MHz": 3.13}, "Zr2": {"Vzz_1e21_V_per_m2": 0.93, "asymmetry": 0.0, "isotope": "91Zr", "quadrupole_coupling_size_MHz": 3.97, "highest_NQR_line_MHz": 1.19}, "Ge": {"Vzz_1e21_V_per_m2": -21.2, "asymmetry": 0.0, "isotope": "73Ge", "quadrupole_coupling_size_MHz": 101, "highest_NQR_line_MHz": 16.8}, "C": {"Vzz_1e21_V_per_m2": 0.1, "asymmetry": 0.0}, "Sb": {"Vzz_1e21_V_per_m2": -22.7, "asymmetry": 0.0, "Vzz_axis": "along c", "isotope": "121Sb", "quadrupole_coupling_size_MHz": 298, "highest_NQR_line_MHz": 89.5}}}, "structure": {"cell": {"a": 3.395, "c": 13.836}, "sites": [["Zr", "2g", 0, 0, 0.3344], ["Zr", "2h", "1/3", "2/3", 0.1534], ["Ge", "1a", 0, 0, 0], ["C", "2i", "2/3", "1/3", 0.2439], ["Sb", "1d", "1/3", "2/3", 0.5]], "relaxed_in": "r²SCAN", "starting_structure": "a calculated one from the Open Quantum Materials Database"}, "ground_state": {"method": "r²SCAN", "program": "dft", "energy_above_hull_meV_per_atom": 41, "magnetic_order": "none"}, "notes_on_the_results": {"notes": ["By Löwdin's projections, Sb's p orbital along the axis of Vzz holds 1.34 electrons, and the two across it 1.12 each on average. These counts move charge from anions to cations, so they compare only between sites with like neighbours, and to about 0.03 electron. In our tests such counts followed large changes of a gradient, but not always those of about 10%."]}, "run_times": {"this_property": ["r²SCAN single point with electric field gradients (8 atoms, 3,456 k-points): 16 s on 16 vCPUs (AMD EPYC).", "r²SCAN single point with electric field gradients (8 atoms, 1,805 k-points): 27 s on 4 vCPUs (AMD EPYC).", "r²SCAN single point (8 atoms, 900 k-points): 24 s on 4 vCPUs (AMD EPYC).", "Together these used 7.7 vCPU-minutes."]}}